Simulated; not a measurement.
{"formula": "Y2Mn2Ge2C", "space_group": "C2/m", "property": "Bader charges", "method": {"name": "r²SCAN, with Bader's analysis of the density", "program": "our DFT code", "known_error": "In our tests on over 100 crystals, our DFT code's and VASP's mean charges of an element differed by 0.01 e in the median, and by about 0.3 e at most, in perchlorates, where our DFT code's match a calculation with all the electrons."}, "notes": ["A Bader charge is not an oxidation state: in a salt it's usually smaller, and in an alloy it also counts how the atoms share the space.", "Our own script averages the atoms' charges, and gives any maximum of the density on a bond between two like atoms of a non-metal or metalloid to those atoms.", "Electrons between the atoms, as in an electride, count as an atom's unless the density has a maximum there.", "The remaining notes are on the crystal's structure and ground state.", "r²SCAN can give a metal moments that are too large, or that the real one lacks, and can choose the wrong order."], "structure": {"cell": {"a": 10.975, "b": 3.895, "c": 7.062, "beta": 126.83}, "sites": [["Y", "4i", 0.4358, 0, 0.7146], ["Mn", "4i", 0.1995, 0, 0.0812], ["Ge", "4i", 0.1455, 0, 0.6744], ["C", "2a", 0, 0, 0]], "relaxed_in": "r²SCAN", "starting_structure": "a calculated one from the Open Quantum Materials Database"}, "values": {"mean_charges_e": {"Y": 1.74, "Mn": 0.46, "Ge": -1.28, "C": -1.84}, "mean_basin_volumes_Å3": {"Y": 15.2, "Mn": 13.3, "Ge": 24.1, "C": 15.5}}, "ground_state": {"method": "r²SCAN", "program": "our DFT code", "energy_above_hull_meV_per_atom": 0, "magnetic_order": "antiferromagnetic"}, "run_times": {"this_property": ["Our DFT code, r²SCAN single point with Bader charges (7 atoms, 756 k-points, spin-polarised): 65 s on 16 vCPUs (AMD EPYC)."]}}